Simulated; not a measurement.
{"formula": "CoIn4", "space_group": "Im-3m", "property": "orbital make-up of the electronic states", "method": {"name": "r²SCAN, with Löwdin's projections of the states", "program": "our DFT code", "known_error": "In our tests on 61 crystals, our DFT code and VASP agreed within 0.05 eV on a centre and 1 point on a share nine times in ten, but another choice of orbitals often changes a share by 10 to 60% of itself, and typically moves a centre by 0.1 eV, or by 0.3 for an early metal's d and 0.7 for a metal's p."}, "notes": ["Our DFT code projects the states on free atoms' orbitals, made orthogonal by Löwdin's method, and our own script averages over energy, so counts and shares are approximate.", "A shell's centre is the mean energy of the middle 80% of its filled states, over all its element's atoms, and its marks are the means around their 10% and 90% points. Its count includes its share of the bonds, so a formally empty shell has one too.", "Energies are from the Fermi level, and states are counted down to −12 eV, or −17 for In 5s and In 5p. A shell may have gaps between its marks, so its centre is a mean and needn't be a level. Weight in a distant band can pull a mark far out, and the centre too.", "Densities of states are of both spins, and are converged to about 5%, except beside narrow peaks and in dips. Those at the Fermi level are averaged over about 0.1 eV, so beside a steep edge they take in its tail.", "The rest of the states lies in shells that aren't named, such as most elements' outer s, or in no orbital, as between the atoms. Most metals' empty p shells aren't projected on, so their neighbours' counts and shares take in part of that weight.", "These states are calculated without spin–orbit coupling, which would split In 5p.", "The remaining notes are on the crystal's structure and ground state.", "r²SCAN puts the magnetic metals Cr, Fe and Co too low in energy beside many of their compounds, so one that has been made can seem unstable, most of all where that element is among its competing phases.", "r²SCAN can give a metal moments that are too large, or that the real one lacks, and can choose the wrong order."], "values": {"filled_shells": {"Co 3d": {"electrons_per_atom": 7.9, "centre_eV": -2.11, "lower_mark_eV": -3.4, "upper_mark_eV": -0.9}, "In 5s": {"electrons_per_atom": 1.1, "centre_eV": -5.71, "lower_mark_eV": -8.8, "upper_mark_eV": -2.3}, "In 5p": {"electrons_per_atom": 2.0, "centre_eV": -3.36, "lower_mark_eV": -7.6, "upper_mark_eV": -0.6}}, "states_at_the_fermi_level_per_eV_per_atom": 0.48, "mean_states_per_eV_per_atom_in_ranges_from_the_fermi_level": {"−1.5 to 0 eV": 0.66, "−0.3 to 0 eV": 0.47, "0 to 0.3 eV": 0.51, "0 to 1.5 eV": 0.51}, "shares_at_the_fermi_level_percent": {"In 5p": 58, "Co 3d": 30, "In 5s": 10, "the rest": 3}, "states_at_the_fermi_level_per_eV_per_atom_of_its_element": {"Co 3d": 0.72, "In 5s": 0.057, "In 5p": 0.34}}, "structure": {"cell": {"a": 6.123}, "sites": [["Co", "2a", 0, 0, 0], ["In", "8c", 0.25, 0.25, 0.25]], "relaxed_in": "r²SCAN", "starting_structure": "a calculated one from the Alexandria database"}, "ground_state": {"method": "r²SCAN", "program": "our DFT code", "energy_above_hull_meV_per_atom": 16, "magnetic_order": "ferromagnetic"}, "notes_on_the_results": {"notes": ["Within 1.5 eV of the Fermi level the density of states, per eV and atom and averaged over about 0.1 eV, is highest (1.41) at −1.35 eV. It stays above half of that from −1.68 to −1.12 eV. Within 1.5 eV of the Fermi level it is lowest (0.34) at −0.70 eV."]}, "run_times": {"this_property": ["Our DFT code, r²SCAN single point with density of states (5 atoms, 8×8×8 k-mesh, 15×15×15 k-mesh for the density of states, spin-polarised): 25 s on 4 vCPUs (AMD EPYC).", "Our DFT code, r²SCAN single point with density of states (5 atoms, 13×13×13 k-mesh, 15×15×15 k-mesh for the density of states, spin-polarised): 12 s on 16 vCPUs (AMD EPYC).", "Together these used 4.9 vCPU-minutes."]}}